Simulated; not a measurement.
{"formula": "Ti2Rh", "space_group": "I4/mmm", "property": "electric field gradients and quadrupole couplings", "method": {"name": "r²SCAN", "program": "dft", "known_error": "In our tests on 74 crystals, 83 quadrupole couplings of various elements lay typically 10% from the measured ones, and within 25% four times in five, though small ones can be far off."}, "notes": ["The gradients are for atoms at rest. Vzz is the tensor's principal value of largest size. A coupling is the size of eQVzz/h, for the isotope's tabulated quadrupole moment Q (Stone, IAEA, INDC(NDS)-0833, 2021)."], "caution": "Some of these results are doubtful; see the notes after them.", "values": {"sites": {"Ti": {"Vzz_1e21_V_per_m2": 1.16, "asymmetry": 0.0, "Vzz_axis": "along c", "isotope": "49Ti", "quadrupole_coupling_size_MHz": 6.93, "highest_NQR_line_MHz": 1.49}, "Rh": {"Vzz_1e21_V_per_m2": -1.25, "asymmetry": 0.0}}}, "structure": {"cell": {"a": 3.049, "c": 9.808}, "sites": [["Ti", "4e", 0, 0, 0.3384], ["Rh", "2a", 0, 0, 0]], "relaxed_in": "r²SCAN", "starting_structure": "a calculated one from the Materials Project"}, "ground_state": {"method": "r²SCAN", "program": "dft", "energy_above_hull_meV_per_atom": 0, "magnetic_order": "none"}, "notes_on_the_results": {"notes": ["At Rh, a coarser mesh of k-points may change the gradient by up to a quarter, or by 0.04 × 10²¹ V/m² where it is small."]}, "run_times": {"this_property": ["r²SCAN single point with electric field gradients (3 atoms, 24,696 k-points): 19 s on 16 vCPUs (Intel Xeon).", "r²SCAN single point with electric field gradients (3 atoms, 9,000 k-points): 8 s on 4 vCPUs (AMD EPYC).", "Together these used 5.6 vCPU-minutes."]}}